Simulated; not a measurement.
{"formula": "Sr3Al2O6", "space_group": "I4/mmm", "property": "lattice thermal conductivity", "of": {"temperature_K": 600}, "method": {"name": "the phonons' Boltzmann equation with three-phonon, four-phonon and isotope scattering, and wave-like tunnelling between branches, on forces from r²SCAN", "program": "The DFT code, phono3py 4.13 and FourPhonon 1.3, with our own scripts for the force constants", "known_error": "In our test of r²SCAN near 300 K on 7 crystals with such strongly damped phonons, it was typically a factor of 1.4 from the measured value, and mostly too low."}, "notes": ["The crystal is taken as perfectly ordered, and any mixing of its elements on one kind of site, as in a solid solution, would usually lower the conductivity, and greatly if their masses differ widely.", "The conductivity is a mean over directions, for the perfect lattice as it is at 0 K, whether or not that survives to this temperature.", "The force constants were fitted to the forces in 80 randomly displaced supercells, with Born charges found by perturbation theory with r²SCAN.", "The strongest bonds set the cubic forces' share, which says little of a loosely held atom.", "The carriers' medians are weighted by the heat that each mode carries, and that of the free path needn't be the product of the other two. These medians follow whichever modes still carry the heat, so more scattering can raise them.", "Branches are counted from the lowest at each wavevector.", "The phonons' mesh has 726 wavevectors, and a listed mode's share of the heat is that of all its equivalent wavevectors together. The modes nearest Γ also stand for the longer waves that the mesh misses, so their shares, and those of the lowest frequencies, depend on the mesh.", "Tunnelling between branches is in the conductivity, and is left out of the shares of the heat and of the medians.", "The grains' walls are taken to scatter every phonon. The values by axis within one grain have the bulk crystal's tunnelling.", "An element's sites are numbered in the order in which the structure lists them.", "Wavevectors q are in the reciprocal axes of the conventional cell.", "The remaining notes are on the crystal's structure and ground state.", "The gap in r²SCAN is typically 20 to 30% too narrow, by our tests."], "caution": "Some of these results are doubtful; see the notes after them.", "values": {"conductivity_W_per_m_K": 4.6, "conductivity_by_axis_W_per_m_K": {"a": 5.3, "b": 5.3, "c": 3.3}, "isotopically_pure_conductivity_W_per_m_K": 4.6, "conductivity_in_100_nm_grains_W_per_m_K": 3.9, "conductivity_by_axis_within_one_100_nm_grain_W_per_m_K": {"a": 4.6, "b": 4.6, "c": 2.5}, "frequency_below_which_heat_is_carried_in_100_nm_grains_cm-1": {"50%": 121, "90%": 461}, "percent_of_heat_by_the_lowest_three_branches_in_100_nm_grains": 47, "lattice_thermal_diffusivity_mm2_per_s": 1.5, "isochoric_heat_capacity_MJ_per_m3_K": 3.0, "heat_carriers": {"median_free_path_nm": 7.6, "median_speed_km_per_s": 3.7, "median_lifetime_ps": 2.3, "percent_of_heat_capacity_that_carries_half_the_heat": 1.7}, "frequency_below_which_heat_is_carried_cm-1": {"50%": 99, "90%": 442}, "percent_of_heat_by_frequency_cm-1": {"0 to 50": 21, "50 to 100": 29, "100 to 150": 15, "150 to 200": 7, "200 to 250": 2, "250 to 300": 4, "300 to 350": 5, "350 to 400": 5, "400 to 450": 5, "450 to 500": 4, "over 500": 5}, "percent_of_heat_by_branch": {"1": 20, "2": 20, "3": 15, "4": 3, "5": 5, "6": 2, "7 to 33": 35}, "modes_that_carry_the_most_heat": [{"branch": 3, "at": "q = (1/11, 0, 1/3)", "equivalent_wavevectors": 8, "frequency_cm-1": 64, "speed_km_per_s": 6.4, "lifetime_ps": 6.4, "percent_of_heat": 3.5}, {"branch": 2, "at": "q = (1/11, 0, 1/3)", "equivalent_wavevectors": 8, "frequency_cm-1": 48, "speed_km_per_s": 4.8, "lifetime_ps": 11, "percent_of_heat": 3.4}, {"branch": 2, "at": "q = (1/11, 0, 0)", "equivalent_wavevectors": 4, "frequency_cm-1": 43, "speed_km_per_s": 5.0, "lifetime_ps": 15, "percent_of_heat": 3.2}, {"branch": 1, "at": "q = (1/11, 0, 0)", "equivalent_wavevectors": 4, "frequency_cm-1": 32, "speed_km_per_s": 3.9, "lifetime_ps": 24, "percent_of_heat": 3.2}, {"branch": 3, "at": "q = (1/11, 0, 0)", "equivalent_wavevectors": 4, "frequency_cm-1": 52, "speed_km_per_s": 6.2, "lifetime_ps": 6.9, "percent_of_heat": 2.3}, {"branch": 2, "at": "q = (0, 0, 1/3)", "equivalent_wavevectors": 2, "frequency_cm-1": 21, "speed_km_per_s": 3.8, "lifetime_ps": 56, "percent_of_heat": 2.0}, {"branch": 1, "at": "q = (0, 0, 1/3)", "equivalent_wavevectors": 2, "frequency_cm-1": 21, "speed_km_per_s": 3.8, "lifetime_ps": 56, "percent_of_heat": 2.0}, {"branch": 3, "at": "q = (0, 0, 1/3)", "equivalent_wavevectors": 2, "frequency_cm-1": 38, "speed_km_per_s": 6.9, "lifetime_ps": 17, "percent_of_heat": 2.0}], "heat_capacity_weighted_anharmonic_linewidth_percent_of_frequency": 4.1, "cubic_forces_at_classical_thermal_displacements_percent_of_harmonic": 19, "four_phonon_percent_of_heat_carrying_phonons_scattering": 8, "tunnelling_percent_of_conductivity": 15}, "structure": {"cell": {"a": 3.75, "c": 20.174}, "sites": [["Sr", "2a", 0, 0, 0], ["Sr", "4e", 0, 0, 0.1826], ["Al", "4e", 0, 0, 0.396], ["O", "4e", 0, 0, 0.307], ["O", "8g", 0, 0.5, 0.0858]], "relaxed_in": "r²SCAN", "starting_structure": "a calculated one from the Alexandria database"}, "ground_state": {"method": "r²SCAN", "program": "dft", "energy_above_hull_meV_per_atom": 43, "magnetic_order": "none"}, "notes_on_the_results": {"notes": ["The conductivity would be 8% higher without four-phonon scattering, and 1% lower in the relaxation-time approximation.", "Our own correction for the longest sound waves, which phono3py's mesh samples poorly, gives 9% of the conductivity.", "Tunnelling isn't calculated again for the mean values without four-phonon scattering, with one isotope of each element and in grains, but is held at 0.67 W/(m K).", "By the fitted force constants, the lowest optical mode at Γ is 100 cm⁻¹, moving the atoms mostly perpendicular to c, with 73% of its kinetic energy on Sr (73% on Sr2), 15% on O (10% on O2) and 12% on Al; and the lowest mode of the waves that double the cell, at the zone-boundary point q = (0, 0, 1), is 59 cm⁻¹, moving the atoms mostly perpendicular to c, with 64% of its kinetic energy on Sr (34% on Sr1 and 30% on Sr2), 22% on O (18% on O2) and 13% on Al.", "At 600 K its phonons are strongly damped. Heat then also shifts their frequencies, which is left out, and can change the value by a third or more.", "A separate calculation of its harmonic spectrum, by frozen waves, found no imaginary mode at its own wavevectors."]}, "run_times": {"this_property": ["Drawing of randomly displaced supercells: 1 s on 4 vCPUs (Intel Xeon).", "r²SCAN single point, 46 runs: from 12 s (55 atoms, 4 k-points) to 19 s (44 atoms, 2×2×2 k-mesh) on 4 vCPUs (AMD EPYC), summing to 12 min.", "r²SCAN single point, 38 runs: from 7 s (55 atoms, 2×2×2 k-mesh) to 15 s (55 atoms, 8 k-points) on 16 vCPUs, summing to 6.8 min.", "r²SCAN DFPT permittivity and Born charges with their ground state (11 atoms, 100 k-points, further k-points of its own for the field's response): 27 s on 4 vCPUs (Intel Xeon Platinum 8488C).", "phono3py and FourPhonon, phonon Boltzmann transport with three-phonon scattering and randomly sampled four-phonon processes, after a fit of force constants to given forces (11 atoms, 726 three-phonon q-points): 3.2 min on 16 vCPUs (Intel Xeon).", "Together these used 3.5 vCPU-hours."]}}